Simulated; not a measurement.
{"formula": "C22H28Br2N4O2PdS2", "space_group": "P-1", "property": "orbital make-up of the electronic states", "method": {"name": "r²SCAN+rVV10, with Löwdin's projections of the states", "program": "our DFT code", "known_error": "In our tests on 61 crystals, our DFT code and VASP agreed within 0.05 eV on a centre and 1 point on a share nine times in ten, but another choice of orbitals often changes a share by 10 to 60% of itself, and typically moves a centre by 0.1 eV, or by 0.3 for an early metal's d and 0.7 for a metal's p."}, "notes": ["Our DFT code projects the states on free atoms' orbitals, made orthogonal by Löwdin's method, and our own script averages over energy, so counts and shares are approximate.", "A shell's centre is the mean energy of the middle 80% of its filled states, over all its element's atoms, and its marks are the means around their 10% and 90% points. Its count includes its share of the bonds, so a formally empty shell has one too.", "Energies are from the valence-band top, and states are counted down to −12 eV. A shell may have gaps between its marks, so its centre is a mean and needn't be a level. Weight in a distant band can pull a mark far out, and the centre too.", "The shares of the highest filled and the lowest empty state are means over any states that are degenerate with them. Those within 0.3 eV can differ, since a flatter band nearby can outweigh that state.", "The rest of the states lies in shells that aren't named, such as most elements' outer s, or in no orbital, as between the atoms. Most metals' empty p shells aren't projected on, so their neighbours' counts and shares take in part of that weight.", "These states are calculated without spin–orbit coupling, which would split Br 4p.", "The remaining notes are on the crystal's structure and ground state.", "In a crystal of molecules, the gap in r²SCAN+rVV10 was typically 35 to 45% narrower than by G₀W₀ in our tests."], "caution": "Some of these results are doubtful; see the notes after them.", "values": {"filled_shells": {"N 2p": {"electrons_per_atom": 3.6, "centre_eV": -6.09, "lower_mark_eV": -10.3, "upper_mark_eV": -1.3}, "H 1s": {"electrons_per_atom": 0.7, "centre_eV": -5.55, "lower_mark_eV": -10.0, "upper_mark_eV": -2.6}, "Pd 4d": {"electrons_per_atom": 9.0, "centre_eV": -1.66, "lower_mark_eV": -3.9, "upper_mark_eV": -0.2}, "C 2p": {"electrons_per_atom": 2.8, "centre_eV": -4.91, "lower_mark_eV": -9.3, "upper_mark_eV": -1.6}, "O 2p": {"electrons_per_atom": 4.6, "centre_eV": -3.66, "lower_mark_eV": -7.1, "upper_mark_eV": -1.2}, "S 3p": {"electrons_per_atom": 4.2, "centre_eV": -2.26, "lower_mark_eV": -5.7, "upper_mark_eV": -0.2}, "Br 4p": {"electrons_per_atom": 5.5, "centre_eV": -1.52, "lower_mark_eV": -3.5, "upper_mark_eV": -0.3}}, "shares_within_0.3_eV_of_the_valence_band_top_percent": {"Pd 4d": 35, "Br 4p": 27, "S 3p": 24, "N 2p": 8, "C 2p": 3, "H 1s": 1, "O 2p": 1, "the rest": 1}, "shares_within_0.3_eV_of_the_conduction_band_bottom_percent": {"Pd 4d": 36, "Br 4p": 27, "S 3p": 23, "C 2p": 4, "N 2p": 1, "H 1s": 1, "the rest": 8}, "shares_of_the_highest_filled_state_percent": {"S 3p": 50, "Pd 4d": 25, "N 2p": 15, "C 2p": 4, "Br 4p": 3, "H 1s": 2, "O 2p": 1, "the rest": 1}, "shares_of_the_lowest_empty_state_percent": {"Pd 4d": 34, "Br 4p": 26, "S 3p": 22, "C 2p": 6, "N 2p": 2, "O 2p": 1, "H 1s": 1, "the rest": 8}}, "structure": {"cell": {"a": 8.309, "b": 8.757, "c": 9.754, "alpha": 104.85, "beta": 111.67, "gamma": 97.53}, "sites": [["N", "2i", 0.0813, 0.2746, 0.6711], ["N", "2i", 0.1278, 0.9586, 0.3781], ["H", "2i", 0.0035, 0.2611, 0.557], ["H", "2i", 0.1517, 0.0512, 0.337], ["H", "2i", 0.1396, 0.5713, 0.6346], ["H", "2i", 0.1562, 0.5569, 0.14], ["H", "2i", 0.2131, 0.4832, 0.868], ["H", "2i", 0.2638, 0.4465, 0.5673], ["H", "2i", 0.2477, 0.759, 0.0272], ["H", "2i", 0.3543, 0.3718, 0.8139], ["H", "2i", 0.3423, 0.577, 0.4108], ["H", "2i", 0.3805, 0.208, 0.4304], ["H", "2i", 0.4177, 0.7386, 0.8719], ["H", "2i", 0.4422, 0.7374, 0.7004], ["H", "2i", 0.4658, 0.0276, 0.8157], ["H", "2i", 0.4564, 0.3862, 0.1928], ["Pd", "1a", 0, 0, 0], ["C", "2i", 0.0247, 0.1619, 0.7225], ["C", "2i", 0.2338, 0.4148, 0.7675], ["C", "2i", 0.2376, 0.9693, 0.5289], ["C", "2i", 0.2568, 0.522, 0.6726], ["C", "2i", 0.2786, 0.6532, 0.2087], ["C", "2i", 0.3312, 0.7653, 0.145], ["C", "2i", 0.3838, 0.6641, 0.3613], ["C", "2i", 0.4034, 0.1032, 0.6139], ["C", "2i", 0.425, 0.6605, 0.7682], ["C", "2i", 0.4585, 0.2141, 0.5495], ["C", "2i", 0.4898, 0.8857, 0.2326], ["O", "2i", 0.1999, 0.8717, 0.5897], ["S", "2i", 0.1414, 0.1733, 0.9112], ["Br", "2i", 0.063, 0.2472, 0.2206]], "relaxed_in": "r²SCAN+rVV10", "starting_structure": "a measured one from the Crystallography Open Database"}, "ground_state": {"method": "r²SCAN+rVV10", "program": "our DFT code", "energy_above_hull_meV_per_atom": 165, "magnetic_order": "none"}, "notes_on_the_results": {"notes": ["What a shell has below the lowest energy that is counted, as in the 2s bands of N, O and F, is left out, so its count can be short. That limit may run through a band here, so the marks and centres of N 2p and H 1s may depend on it.", "The remaining notes are on the crystal's structure and ground state.", "Its volume ends 7% smaller than in the measured structure from which it began. The calculation leaves out thermal and zero-point expansion."]}, "run_times": {"this_property": ["Our DFT code, r²SCAN+rVV10 single point with density of states (61 atoms, 36 k-points, 392-point k-mesh for the density of states): 2.1 min on 16 vCPUs (AMD EPYC)."]}}